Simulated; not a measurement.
{"material": "amorphous Si₀.₉Ti₀.₁O₁.₂₂N₀.₅₂ on 4H-SiC", "family": "amorphous insulators on GaN and silicon carbide", "design": {"channel": "4H-SiC", "host": "Si", "guest": "Ti", "share": 0.1, "nitrogen": 0.3}, "what": "one periodic stack of amorphous Si₀.₉Ti₀.₁O₁.₂₂N₀.₅₂ and 4H-SiC(0001), with two interfaces", "formula": "Ti4C120H24N24O56Si156", "method": "Quenched from the melt with the learned potential PET-MAD, and partly relaxed in r²SCAN with the channel's inner planes held. The barriers use this stack's line-up, HSE06 edges for the channel, and dielectric-dependent PBE0 edges for the vibrating glass. The channel is two mirrored halves, whose backs are capped with hydrogen and face each other across a gap.", "check_against_measurements": {"summary": "Barriers for holes were compared with 18 photoemission values from three groups, mostly of simple oxides on GaN. A change of insulator within one group's values was 0.63 eV off, against 1.03 eV for predicting no change, but among the metal oxides alone it was hardly better than predicting no change. Barriers for electrons failed the same check (1.6 eV off, no better than no change), and oxynitrides, the interface's own dipole and the other properties are unchecked.", "properties": {"barrier for holes": {"bar": "missed, with an error in a change of 0.63 eV, where 0.5 was allowed and predicting no change gives 1.03", "least_change_taken_as_resolved": "0.65 eV"}}, "failed": {"barrier for electrons": "an error in a change of 1.63 eV, against a bar of 0.50 and 1.60 for predicting no change"}}, "known_limit": "Against 12 measured cases on GaN and SiC, ten of this method's conduction edges were within about 0.8 eV, as often high as low. MgO's was about 3 eV too low, and that of an oxide of Al and Ti 1.5 eV too high. So a change in the barrier for electrons between insulators was no better than predicting none.", "caveats": ["By our own rule, a cell is partly crystallised if its cations' strongest Bragg peak is over half a perfect crystal's. Glassy ones have 0.15 to 0.4 of it, and some lie between.", "The hybrid's gaps of these glasses can miss those of real films by about 2 eV either way. Silica's is 9.9 eV against a measured 8.9 (Afanas'ev and Stesmans, 2000), and MgO's barriers on GaN are 2.3 eV for holes and 0.1 for electrons, against a measured 1.2 and 2.8 (Supardan and colleagues, 2019)."], "against_photoemission": "This very pair wasn't compared. In the check's SiO₂ on 4H-SiC, the insulator's conduction edge over the channel's valence edge is 0.13 eV above one group's measured value, and the barrier for holes is 0.88 eV above one group's measured value. Nitrogen moves the valence edge, and this design may miss by another amount.", "quench_ps": 13.8, "partly_crystallised": false, "strongest_bragg_peak_of_the_cations": 0.255, "barriers_ev": {"electrons": 1.743, "holes": 1.456}, "r2scan_gap_at_one_k_point_ev": 0.975, "largest_force_left_ev_angstrom": 0.083, "structure_from_learned_potential": {"lattice_angstrom": [[9.228, 5.328, 0.0], [-9.228, 5.328, 0.0], [0.0, 0.0, 45.037]], "sites_fractional": [["Si", 0.9964, 0.5049, 0.6081], ["Si", 0.1662, 0.829, 0.6059], ["Si", 0.0027, 0.9962, 0.6073], ["Si", 0.1628, 0.3283, 0.6095], ["Si", 0.3352, 0.6678, 0.6062], ["Si", 0.3335, 0.166, 0.6088], ["Si", 0.4962, 0.498, 0.6096], ["Si", 0.6609, 0.8384, 0.6083], ["Si", 0.4943, 0.0014, 0.6085], ["Si", 0.6686, 0.3343, 0.6091], ["Si", 0.8255, 0.67, 0.6096], ["Si", 0.8359, 0.1672, 0.6082], ["C", 0.1662, 0.6637, 0.5932], ["C", 0.3303, 0.0005, 0.5941], ["C", 0.1661, 0.1644, 0.5942], ["C", 0.3301, 0.4963, 0.5951], ["C", 0.4984, 0.838, 0.5929], ["C", 0.5005, 0.3334, 0.595], ["C", 0.6599, 0.6681, 0.5955], ["C", 0.8345, 0.9989, 0.595], ["C", 0.6665, 0.1661, 0.5955], ["C", 0.8294, 0.5036, 0.5948], ["C", 0.9969, 0.8288, 0.5942], ["C", 0.9994, 0.3366, 0.5955], ["Si", 0.1665, 0.6657, 0.5518], ["Si", 0.3331, 0.0006, 0.5523], ["Si", 0.1668, 0.1663, 0.5525], ["Si", 0.3327, 0.4988, 0.5528], ["Si", 0.5, 0.8346, 0.5519], ["Si", 0.5002, 0.3336, 0.5529], ["Si", 0.665, 0.6665, 0.5529], ["Si", 0.8334, 0.9997, 0.5526], ["Si", 0.6665, 0.1665, 0.5529], ["Si", 0.8322, 0.5008, 0.5527], ["Si", 0.9989, 0.8322, 0.5522], ["Si", 0.0003, 0.3342, 0.5529], ["C", 0.1667, 0.5, 0.5387], ["C", 0.3333, 0.8333, 0.5387], ["C", 0.1667, 1.0, 0.5387], ["C", 0.3333, 0.3333, 0.5387], ["C", 0.5, 0.6667, 0.5387], ["C", 0.5, 0.1667, 0.5387], ["C", 0.6667, 0.5, 0.5387], ["C", 0.8333, 0.8333, 0.5387], ["C", 0.6667, 1.0, 0.5387], ["C", 0.8333, 0.3333, 0.5387], ["C", 0.0, 0.6667, 0.5387], ["C", 0.0, 0.1667, 0.5387], ["Si", 0.1667, 0.5, 0.4967], ["Si", 0.3333, 0.8333, 0.4967], ["Si", 0.1667, 1.0, 0.4967], ["Si", 0.3333, 0.3333, 0.4967], ["Si", 0.5, 0.6667, 0.4967], ["Si", 0.5, 0.1667, 0.4967], ["Si", 0.6667, 0.5, 0.4967], ["Si", 0.8333, 0.8333, 0.4967], ["Si", 0.6667, 1.0, 0.4967], ["Si", 0.8333, 0.3333, 0.4967], ["Si", 0.0, 0.6667, 0.4967], ["Si", 0.0, 0.1667, 0.4967], ["C", 0.1667, 0.6667, 0.4827], ["C", 0.3333, 0.0, 0.4827], ["C", 0.1667, 0.1667, 0.4827], ["C", 0.3333, 0.5, 0.4827], ["C", 0.5, 0.8333, 0.4827], ["C", 0.5, 0.3333, 0.4827], ["C", 0.6667, 0.6667, 0.4827], ["C", 0.8333, 0.0, 0.4827], ["C", 0.6667, 0.1667, 0.4827], ["C", 0.8333, 0.5, 0.4827], ["C", 0.0, 0.8333, 0.4827], ["C", 0.0, 0.3333, 0.4827], ["Si", 0.1667, 0.6667, 0.4407], ["Si", 0.3333, 0.0, 0.4407], ["Si", 0.1667, 0.1667, 0.4407], ["Si", 0.3333, 0.5, 0.4407], ["Si", 0.5, 0.8333, 0.4407], ["Si", 0.5, 0.3333, 0.4407], ["Si", 0.6667, 0.6667, 0.4407], ["Si", 0.8333, 0.0, 0.4407], ["Si", 0.6667, 0.1667, 0.4407], ["Si", 0.8333, 0.5, 0.4407], ["Si", 0.0, 0.8333, 0.4407], ["Si", 0.0, 0.3333, 0.4407], ["C", 1.0, 0.5, 0.4269], ["C", 0.1667, 0.8333, 0.4269], ["C", 0.0, 0.0, 0.4269], ["C", 0.1667, 0.3333, 0.4269], ["C", 0.3333, 0.6667, 0.4269], ["C", 0.3333, 0.1667, 0.4269], ["C", 0.5, 0.5, 0.4269], ["C", 0.6667, 0.8333, 0.4269], ["C", 0.5, 1.0, 0.4269], ["C", 0.6667, 0.3333, 0.4269], ["C", 0.8333, 0.6667, 0.4269], ["C", 0.8333, 0.1667, 0.4269], ["Si", 1.0, 0.5, 0.3849], ["Si", 0.1667, 0.8333, 0.3849], ["Si", 0.0, 0.0, 0.3849], ["Si", 0.1667, 0.3333, 0.3849], ["Si", 0.3333, 0.6667, 0.3849], ["Si", 0.3333, 0.1667, 0.3849], ["Si", 0.5, 0.5, 0.3849], ["Si", 0.6667, 0.8333, 0.3849], ["Si", 0.5, 1.0, 0.3849], ["Si", 0.6667, 0.3333, 0.3849], ["Si", 0.8333, 0.6667, 0.3849], ["Si", 0.8333, 0.1667, 0.3849], ["C", 0.1667, 0.6667, 0.3708], ["C", 0.3333, 0.0, 0.3708], ["C", 0.1667, 0.1667, 0.3708], ["C", 0.3333, 0.5, 0.3708], ["C", 0.5, 0.8333, 0.3708], ["C", 0.5, 0.3333, 0.3708], ["C", 0.6667, 0.6667, 0.3708], ["C", 0.8333, 0.0, 0.3708], ["C", 0.6667, 0.1667, 0.3708], ["C", 0.8333, 0.5, 0.3708], ["C", 0.0, 0.8333, 0.3708], ["C", 0.0, 0.3333, 0.3708], ["H", 0.1667, 0.6667, 0.3471], ["H", 0.3333, 0.0, 0.3471], ["H", 0.1667, 0.1667, 0.3471], ["H", 0.3333, 0.5, 0.3471], ["H", 0.5, 0.8333, 0.3471], ["H", 0.5, 0.3333, 0.3471], ["H", 0.6667, 0.6667, 0.3471], ["H", 0.8333, 0.0, 0.3471], ["H", 0.6667, 0.1667, 0.3471], ["H", 0.8333, 0.5, 0.3471], ["H", 0.0, 0.8333, 0.3471], ["H", 0.0, 0.3333, 0.3471], ["Si", 0.9999, 0.5037, 0.9989], ["Si", 0.1675, 0.8369, 0.9998], ["Si", 0.0117, 0.0133, 0.9979], ["Si", 0.1612, 0.3369, 0.0022], ["Si", 0.3336, 0.6721, 0.9999], ["Si", 0.3411, 0.1814, 0.9994], ["Si", 0.4984, 0.5109, 0.9987], ["Si", 0.6718, 0.8375, 0.9992], ["Si", 0.5042, 0.0082, 0.0018], ["Si", 0.6741, 0.3399, 0.001], ["Si", 0.8243, 0.6606, 0.9986], ["Si", 0.832, 0.1695, 0.0011], ["C", 0.1665, 0.6701, 0.0139], ["C", 0.3341, 0.0074, 0.013], ["C", 0.1721, 0.1744, 0.0146], ["C", 0.3315, 0.5042, 0.0137], ["C", 0.5035, 0.8382, 0.0133], ["C", 0.5064, 0.3454, 0.0131], ["C", 0.6652, 0.671, 0.0142], ["C", 0.839, 0.0046, 0.0126], ["C", 0.6683, 0.1717, 0.0161], ["C", 0.8378, 0.506, 0.0144], ["C", 0.9977, 0.8362, 0.0108], ["C", 0.9963, 0.3375, 0.0147], ["Si", 0.1662, 0.6669, 0.0558], ["Si", 0.3333, 0.0016, 0.0556], ["Si", 0.1676, 0.1676, 0.0561], ["Si", 0.3335, 0.5008, 0.0559], ["Si", 0.5008, 0.8339, 0.0557], ["Si", 0.5012, 0.336, 0.0555], ["Si", 0.6661, 0.6669, 0.0558], ["Si", 0.8345, 0.0004, 0.0554], ["Si", 0.6671, 0.1677, 0.0568], ["Si", 0.8344, 0.5013, 0.056], ["Si", 0.9991, 0.8337, 0.0547], ["Si", 0.9989, 0.3343, 0.0563], ["C", 0.1667, 0.5, 0.0698], ["C", 0.3333, 0.8333, 0.0698], ["C", 0.1667, 1.0, 0.0698], ["C", 0.3333, 0.3333, 0.0698], ["C", 0.5, 0.6667, 0.0698], ["C", 0.5, 0.1667, 0.0698], ["C", 0.6667, 0.5, 0.0698], ["C", 0.8333, 0.8333, 0.0698], ["C", 0.6667, 1.0, 0.0698], ["C", 0.8333, 0.3333, 0.0698], ["C", 0.0, 0.6667, 0.0698], ["C", 0.0, 0.1667, 0.0698], ["Si", 0.1667, 0.5, 0.1118], ["Si", 0.3333, 0.8333, 0.1118], ["Si", 0.1667, 1.0, 0.1118], ["Si", 0.3333, 0.3333, 0.1118], ["Si", 0.5, 0.6667, 0.1118], ["Si", 0.5, 0.1667, 0.1118], ["Si", 0.6667, 0.5, 0.1118], ["Si", 0.8333, 0.8333, 0.1118], ["Si", 0.6667, 1.0, 0.1118], ["Si", 0.8333, 0.3333, 0.1118], ["Si", 0.0, 0.6667, 0.1118], ["Si", 0.0, 0.1667, 0.1118], ["C", 0.1667, 0.6667, 0.1258], ["C", 0.3333, 0.0, 0.1258], ["C", 0.1667, 0.1667, 0.1258], ["C", 0.3333, 0.5, 0.1258], ["C", 0.5, 0.8333, 0.1258], ["C", 0.5, 0.3333, 0.1258], ["C", 0.6667, 0.6667, 0.1258], ["C", 0.8333, 0.0, 0.1258], ["C", 0.6667, 0.1667, 0.1258], ["C", 0.8333, 0.5, 0.1258], ["C", 0.0, 0.8333, 0.1258], ["C", 0.0, 0.3333, 0.1258], ["Si", 0.1667, 0.6667, 0.1677], ["Si", 0.3333, 0.0, 0.1677], ["Si", 0.1667, 0.1667, 0.1677], ["Si", 0.3333, 0.5, 0.1677], ["Si", 0.5, 0.8333, 0.1677], ["Si", 0.5, 0.3333, 0.1677], ["Si", 0.6667, 0.6667, 0.1677], ["Si", 0.8333, 0.0, 0.1677], ["Si", 0.6667, 0.1667, 0.1677], ["Si", 0.8333, 0.5, 0.1677], ["Si", 0.0, 0.8333, 0.1677], ["Si", 0.0, 0.3333, 0.1677], ["C", 1.0, 0.5, 0.1816], ["C", 0.1667, 0.8333, 0.1816], ["C", 0.0, 0.0, 0.1816], ["C", 0.1667, 0.3333, 0.1816], ["C", 0.3333, 0.6667, 0.1816], ["C", 0.3333, 0.1667, 0.1816], ["C", 0.5, 0.5, 0.1816], ["C", 0.6667, 0.8333, 0.1816], ["C", 0.5, 1.0, 0.1816], ["C", 0.6667, 0.3333, 0.1816], ["C", 0.8333, 0.6667, 0.1816], ["C", 0.8333, 0.1667, 0.1816], ["Si", 1.0, 0.5, 0.2236], ["Si", 0.1667, 0.8333, 0.2236], ["Si", 0.0, 0.0, 0.2236], ["Si", 0.1667, 0.3333, 0.2236], ["Si", 0.3333, 0.6667, 0.2236], ["Si", 0.3333, 0.1667, 0.2236], ["Si", 0.5, 0.5, 0.2236], ["Si", 0.6667, 0.8333, 0.2236], ["Si", 0.5, 1.0, 0.2236], ["Si", 0.6667, 0.3333, 0.2236], ["Si", 0.8333, 0.6667, 0.2236], ["Si", 0.8333, 0.1667, 0.2236], ["C", 0.1667, 0.6667, 0.2376], ["C", 0.3333, 0.0, 0.2376], ["C", 0.1667, 0.1667, 0.2376], ["C", 0.3333, 0.5, 0.2376], ["C", 0.5, 0.8333, 0.2376], ["C", 0.5, 0.3333, 0.2376], ["C", 0.6667, 0.6667, 0.2376], ["C", 0.8333, 0.0, 0.2376], ["C", 0.6667, 0.1667, 0.2376], ["C", 0.8333, 0.5, 0.2376], ["C", 0.0, 0.8333, 0.2376], ["C", 0.0, 0.3333, 0.2376], ["H", 0.1667, 0.6667, 0.2614], ["H", 0.3333, 0.0, 0.2614], ["H", 0.1667, 0.1667, 0.2614], ["H", 0.3333, 0.5, 0.2614], ["H", 0.5, 0.8333, 0.2614], ["H", 0.5, 0.3333, 0.2614], ["H", 0.6667, 0.6667, 0.2614], ["H", 0.8333, 0.0, 0.2614], ["H", 0.6667, 0.1667, 0.2614], ["H", 0.8333, 0.5, 0.2614], ["H", 0.0, 0.8333, 0.2614], ["H", 0.0, 0.3333, 0.2614], ["N", 0.8081, 0.6925, 0.6481], ["O", 0.1175, 0.9164, 0.7452], ["O", 0.2751, 0.8279, 0.8693], ["N", 0.9969, 0.3161, 0.8055], ["O", 0.8106, 0.1591, 0.9648], ["O", 0.2213, 0.2707, 0.8212], ["Si", 0.8615, 0.2321, 0.716], ["N", 0.942, 0.7811, 0.792], ["N", 0.8633, 0.5384, 0.9131], ["N", 0.027, 0.8289, 0.8889], ["Si", 0.5597, 0.7425, 0.827], ["N", 0.4448, 0.7024, 0.9002], ["Si", 0.8701, 0.6753, 0.8888], ["O", 0.1817, 0.3214, 0.7513], ["N", 0.3041, 0.5471, 0.7241], ["Si", 0.4042, 0.0788, 0.6696], ["Si", 0.6464, 0.5872, 0.6697], ["O", 0.6388, 0.8577, 0.6444], ["Si", 0.9999, 0.5168, 0.9256], ["Si", 0.3446, 0.7717, 0.7884], ["Si", 0.5028, 0.4675, 0.8018], ["O", 0.002, 0.5787, 0.8096], ["O", 0.6704, 0.7995, 0.794], ["N", 0.489, 0.4841, 0.6486], ["O", 0.7685, 0.7465, 0.7433], ["O", 0.9882, 0.531, 0.644], ["N", 0.1661, 0.2988, 0.6471], ["N", 0.0248, 0.7591, 0.6895], ["O", 0.6417, 0.7061, 0.6915], ["Si", 0.6494, 0.9301, 0.7763], ["O", 0.0766, 0.2489, 0.8664], ["O", 0.1784, 0.8322, 0.9635], ["O", 0.6874, 0.3353, 0.645], ["N", 0.567, 0.3928, 0.9184], ["O", 0.1347, 0.3309, 0.9663], ["O", 0.7168, 0.0728, 0.7965], ["Si", 0.6723, 0.6788, 0.9456], ["Si", 0.2012, 0.3621, 0.7157], ["Si", 0.2913, 0.4916, 0.7607], ["O", 0.7857, 0.0728, 0.6988], ["O", 0.3565, 0.2157, 0.9634], ["O", 0.9203, 0.9381, 0.6929], ["Si", 0.1123, 0.3185, 0.8342], ["O", 0.5267, 0.0304, 0.966], ["Si", 0.6709, 0.1673, 0.9518], ["N", 0.2687, 0.332, 0.9226], ["O", 0.8488, 0.2555, 0.7517], ["O", 0.3781, 0.8991, 0.922], ["Si", 0.6623, 0.1422, 0.8818], ["Si", 0.4044, 0.8443, 0.8902], ["O", 0.8127, 0.3368, 0.6991], ["Si", 0.8316, 0.2436, 0.7884], ["Ti", 0.7489, 0.8665, 0.7149], ["Si", 0.0832, 0.6718, 0.6649], ["O", 0.6814, 0.8203, 0.9626], ["O", 0.2817, 0.9876, 0.6943], ["Si", 0.7194, 0.4603, 0.9378], ["Si", 0.2968, 0.1699, 0.8241], ["O", 0.2388, 0.7718, 0.7284], ["N", 0.0318, 0.2827, 0.702], ["Si", 0.1632, 0.8621, 0.7158], ["Si", 0.4228, 0.3477, 0.9379], ["O", 0.0994, 0.8278, 0.8331], ["Si", 0.9439, 0.8353, 0.6685], ["Si", 0.6114, 0.74, 0.8869], ["Si", 0.0991, 0.5047, 0.8082], ["Ti", 0.6782, 0.3825, 0.8326], ["Si", 0.6821, 0.336, 0.6813], ["N", 0.2375, 0.5871, 0.7823], ["O", 0.4436, 0.7955, 0.8185], ["O", 0.1784, 0.4946, 0.8386], ["O", 0.0087, 0.9808, 0.6445], ["N", 0.6696, 0.8111, 0.8547], ["O", 0.1791, 0.6205, 0.6826], ["O", 0.1613, 0.8111, 0.6419], ["N", 0.7726, 0.6154, 0.962], ["O", 0.2415, 0.8392, 0.7867], ["O", 0.8614, 0.1689, 0.6442], ["Si", 0.3284, 0.3217, 0.6608], ["O", 0.4324, 0.4859, 0.7715], ["O", 0.8191, 0.165, 0.8741], ["O", 0.4816, 0.8548, 0.7652], ["O", 0.163, 0.6479, 0.9189], ["O", 0.2182, 0.0623, 0.7956], ["O", 0.6777, 0.558, 0.7922], ["O", 0.673, 0.4782, 0.6903], ["O", 0.9794, 0.1406, 0.9184], ["O", 0.7448, 0.9665, 0.7476], ["O", 0.997, 0.5022, 0.9623], ["O", 0.3604, 0.6917, 0.6419], ["Ti", 0.336, 0.5463, 0.9325], ["O", 0.3034, 0.3154, 0.6966], ["Si", 0.1119, 0.2038, 0.9419], ["Si", 0.1283, 0.9004, 0.7819], ["N", 0.3461, 0.1743, 0.6476], ["O", 0.7522, 0.3284, 0.8019], ["O", 0.0047, 0.3862, 0.9084], ["O", 0.5357, 0.1912, 0.6907], ["N", 0.3253, 0.6745, 0.962], ["Si", 0.165, 0.8952, 0.8655], ["Si", 0.7751, 0.7218, 0.7782], ["Si", 0.95, 0.687, 0.8241], ["O", 0.4567, 0.8101, 0.6935], ["O", 0.0532, 0.0544, 0.9624], ["O", 0.5458, 0.9775, 0.8752], ["N", 0.6947, 0.3292, 0.9636], ["N", 0.8187, 0.5926, 0.8508], ["N", 0.4868, 0.5316, 0.9578], ["Si", 0.9681, 0.2362, 0.8923], ["O", 0.4779, 0.5678, 0.8253], ["N", 0.4773, 0.3117, 0.8179], ["Ti", 0.9771, 0.1476, 0.6703], ["O", 0.642, 0.2563, 0.8616], ["Si", 0.4861, 0.8394, 0.6581], ["Si", 0.2633, 0.7737, 0.9433], ["Si", 0.3007, 0.6878, 0.7084], ["N", 0.7182, 0.7029, 0.9081], ["N", 0.4709, 0.987, 0.6474], ["O", 0.2653, 0.0721, 0.8543], ["O", 0.6656, 0.1705, 0.9167]]}, "structure_after_r2scan": {"lattice_angstrom": [[9.228, 5.328, 0.0], [-9.228, 5.328, 0.0], [0.0, 0.0, 45.037]], "sites_fractional": [["Si", 0.9965, 0.5029, 0.6082], ["Si", 0.1657, 0.8268, 0.6062], ["Si", 0.0029, 0.9945, 0.6072], ["Si", 0.1638, 0.3267, 0.6098], ["Si", 0.3357, 0.6662, 0.6063], ["Si", 0.3338, 0.1637, 0.6089], ["Si", 0.4971, 0.4964, 0.6097], ["Si", 0.6612, 0.8366, 0.6082], ["Si", 0.4945, 0.9992, 0.6088], ["Si", 0.6693, 0.3322, 0.6093], ["Si", 0.8262, 0.6683, 0.6096], ["Si", 0.8362, 0.1652, 0.6085], ["C", 0.1666, 0.6623, 0.5933], ["C", 0.3302, 0.9981, 0.5942], ["C", 0.1664, 0.1629, 0.5942], ["C", 0.3308, 0.4952, 0.5951], ["C", 0.4986, 0.8363, 0.5929], ["C", 0.5011, 0.3317, 0.5951], ["C", 0.6605, 0.6667, 0.5955], ["C", 0.8347, 0.9973, 0.595], ["C", 0.6668, 0.1642, 0.5957], ["C", 0.8296, 0.5016, 0.5949], ["C", 0.9974, 0.8274, 0.5941], ["C", 0.9998, 0.3349, 0.5957], ["Si", 0.1666, 0.6654, 0.552], ["Si", 0.333, 0.0001, 0.5524], ["Si", 0.1669, 0.166, 0.5526], ["Si", 0.3327, 0.4985, 0.5529], ["Si", 0.5, 0.8344, 0.5519], ["Si", 0.5004, 0.3333, 0.553], ["Si", 0.665, 0.6661, 0.553], ["Si", 0.8334, 0.9993, 0.5527], ["Si", 0.6666, 0.166, 0.5531], ["Si", 0.8322, 0.5005, 0.5529], ["Si", 0.999, 0.8318, 0.5523], ["Si", 0.0005, 0.3341, 0.5531], ["C", 0.1667, 0.5, 0.5387], ["C", 0.3333, 0.8333, 0.5387], ["C", 0.1667, 1.0, 0.5387], ["C", 0.3333, 0.3333, 0.5387], ["C", 0.5, 0.6667, 0.5387], ["C", 0.5, 0.1667, 0.5387], ["C", 0.6667, 0.5, 0.5387], ["C", 0.8333, 0.8333, 0.5387], ["C", 0.6667, 1.0, 0.5387], ["C", 0.8333, 0.3333, 0.5387], ["C", 0.0, 0.6667, 0.5387], ["C", 0.0, 0.1667, 0.5387], ["Si", 0.1667, 0.5, 0.4967], ["Si", 0.3333, 0.8333, 0.4967], ["Si", 0.1667, 1.0, 0.4967], ["Si", 0.3333, 0.3333, 0.4967], ["Si", 0.5, 0.6667, 0.4967], ["Si", 0.5, 0.1667, 0.4967], ["Si", 0.6667, 0.5, 0.4967], ["Si", 0.8333, 0.8333, 0.4967], ["Si", 0.6667, 1.0, 0.4967], ["Si", 0.8333, 0.3333, 0.4967], ["Si", 0.0, 0.6667, 0.4967], ["Si", 0.0, 0.1667, 0.4967], ["C", 0.1667, 0.6667, 0.4827], ["C", 0.3333, 0.0, 0.4827], ["C", 0.1667, 0.1667, 0.4827], ["C", 0.3333, 0.5, 0.4827], ["C", 0.5, 0.8333, 0.4827], ["C", 0.5, 0.3333, 0.4827], ["C", 0.6667, 0.6667, 0.4827], ["C", 0.8333, 0.0, 0.4827], ["C", 0.6667, 0.1667, 0.4827], ["C", 0.8333, 0.5, 0.4827], ["C", 0.0, 0.8333, 0.4827], ["C", 0.0, 0.3333, 0.4827], ["Si", 0.1667, 0.6667, 0.4407], ["Si", 0.3333, 0.0, 0.4407], ["Si", 0.1667, 0.1667, 0.4407], ["Si", 0.3333, 0.5, 0.4407], ["Si", 0.5, 0.8333, 0.4407], ["Si", 0.5, 0.3333, 0.4407], ["Si", 0.6667, 0.6667, 0.4407], ["Si", 0.8333, 0.0, 0.4407], ["Si", 0.6667, 0.1667, 0.4407], ["Si", 0.8333, 0.5, 0.4407], ["Si", 0.0, 0.8333, 0.4407], ["Si", 0.0, 0.3333, 0.4407], ["C", 1.0, 0.5, 0.4269], ["C", 0.1667, 0.8333, 0.4269], ["C", 0.0, 0.0, 0.4269], ["C", 0.1667, 0.3333, 0.4269], ["C", 0.3333, 0.6667, 0.4269], ["C", 0.3333, 0.1667, 0.4269], ["C", 0.5, 0.5, 0.4269], ["C", 0.6667, 0.8333, 0.4269], ["C", 0.5, 1.0, 0.4269], ["C", 0.6667, 0.3333, 0.4269], ["C", 0.8333, 0.6667, 0.4269], ["C", 0.8333, 0.1667, 0.4269], ["Si", 1.0, 0.5, 0.3849], ["Si", 0.1667, 0.8333, 0.3849], ["Si", 0.0, 0.0, 0.3849], ["Si", 0.1667, 0.3333, 0.3849], ["Si", 0.3333, 0.6667, 0.3849], ["Si", 0.3333, 0.1667, 0.3849], ["Si", 0.5, 0.5, 0.3849], ["Si", 0.6667, 0.8333, 0.3849], ["Si", 0.5, 1.0, 0.3849], ["Si", 0.6667, 0.3333, 0.3849], ["Si", 0.8333, 0.6667, 0.3849], ["Si", 0.8333, 0.1667, 0.3849], ["C", 0.1667, 0.6667, 0.3708], ["C", 0.3333, 0.0, 0.3708], ["C", 0.1667, 0.1667, 0.3708], ["C", 0.3333, 0.5, 0.3708], ["C", 0.5, 0.8333, 0.3708], ["C", 0.5, 0.3333, 0.3708], ["C", 0.6667, 0.6667, 0.3708], ["C", 0.8333, 0.0, 0.3708], ["C", 0.6667, 0.1667, 0.3708], ["C", 0.8333, 0.5, 0.3708], ["C", 0.0, 0.8333, 0.3708], ["C", 0.0, 0.3333, 0.3708], ["H", 0.1667, 0.6667, 0.3471], ["H", 0.3333, 0.0, 0.3471], ["H", 0.1667, 0.1667, 0.3471], ["H", 0.3333, 0.5, 0.3471], ["H", 0.5, 0.8333, 0.3471], ["H", 0.5, 0.3333, 0.3471], ["H", 0.6667, 0.6667, 0.3471], ["H", 0.8333, 0.0, 0.3471], ["H", 0.6667, 0.1667, 0.3471], ["H", 0.8333, 0.5, 0.3471], ["H", 0.0, 0.8333, 0.3471], ["H", 0.0, 0.3333, 0.3471], ["Si", 0.9993, 0.5, 0.9992], ["Si", 0.1677, 0.8333, 0.9997], ["Si", 0.0111, 0.0096, 0.9983], ["Si", 0.1605, 0.3333, 0.0022], ["Si", 0.3332, 0.6685, 0.0002], ["Si", 0.3401, 0.1773, 0.9996], ["Si", 0.4976, 0.5063, 0.9989], ["Si", 0.6711, 0.8338, 0.9992], ["Si", 0.5033, 0.0045, 0.0019], ["Si", 0.6735, 0.3359, 0.0011], ["Si", 0.8239, 0.6569, 0.9986], ["Si", 0.8314, 0.1655, 0.0013], ["C", 0.1661, 0.667, 0.014], ["C", 0.3334, 0.004, 0.013], ["C", 0.1718, 0.1717, 0.0148], ["C", 0.3308, 0.5006, 0.0138], ["C", 0.5032, 0.8353, 0.0133], ["C", 0.506, 0.3416, 0.0132], ["C", 0.6649, 0.6677, 0.0143], ["C", 0.8383, 0.0011, 0.0128], ["C", 0.6677, 0.1681, 0.0162], ["C", 0.8371, 0.5025, 0.0145], ["C", 0.9979, 0.8329, 0.0107], ["C", 0.9959, 0.3341, 0.0147], ["Si", 0.166, 0.6662, 0.0558], ["Si", 0.3331, 0.001, 0.0555], ["Si", 0.1676, 0.1673, 0.0561], ["Si", 0.3332, 0.5001, 0.0559], ["Si", 0.5009, 0.8334, 0.0556], ["Si", 0.5012, 0.3355, 0.0555], ["Si", 0.666, 0.6664, 0.0558], ["Si", 0.8343, 0.9998, 0.0553], ["Si", 0.6671, 0.1672, 0.0568], ["Si", 0.8344, 0.5007, 0.0559], ["Si", 0.999, 0.833, 0.0546], ["Si", 0.9986, 0.3337, 0.0562], ["C", 0.1667, 0.5, 0.0698], ["C", 0.3333, 0.8333, 0.0698], ["C", 0.1667, 1.0, 0.0698], ["C", 0.3333, 0.3333, 0.0698], ["C", 0.5, 0.6667, 0.0698], ["C", 0.5, 0.1667, 0.0698], ["C", 0.6667, 0.5, 0.0698], ["C", 0.8333, 0.8333, 0.0698], ["C", 0.6667, 1.0, 0.0698], ["C", 0.8333, 0.3333, 0.0698], ["C", 0.0, 0.6667, 0.0698], ["C", 0.0, 0.1667, 0.0698], ["Si", 0.1667, 0.5, 0.1118], ["Si", 0.3333, 0.8333, 0.1118], ["Si", 0.1667, 1.0, 0.1118], ["Si", 0.3333, 0.3333, 0.1118], ["Si", 0.5, 0.6667, 0.1118], ["Si", 0.5, 0.1667, 0.1118], ["Si", 0.6667, 0.5, 0.1118], ["Si", 0.8333, 0.8333, 0.1118], ["Si", 0.6667, 1.0, 0.1118], ["Si", 0.8333, 0.3333, 0.1118], ["Si", 0.0, 0.6667, 0.1118], ["Si", 0.0, 0.1667, 0.1118], ["C", 0.1667, 0.6667, 0.1258], ["C", 0.3333, 0.0, 0.1258], ["C", 0.1667, 0.1667, 0.1258], ["C", 0.3333, 0.5, 0.1258], ["C", 0.5, 0.8333, 0.1258], ["C", 0.5, 0.3333, 0.1258], ["C", 0.6667, 0.6667, 0.1258], ["C", 0.8333, 0.0, 0.1258], ["C", 0.6667, 0.1667, 0.1258], ["C", 0.8333, 0.5, 0.1258], ["C", 0.0, 0.8333, 0.1258], ["C", 0.0, 0.3333, 0.1258], ["Si", 0.1667, 0.6667, 0.1677], ["Si", 0.3333, 0.0, 0.1677], ["Si", 0.1667, 0.1667, 0.1677], ["Si", 0.3333, 0.5, 0.1677], ["Si", 0.5, 0.8333, 0.1677], ["Si", 0.5, 0.3333, 0.1677], ["Si", 0.6667, 0.6667, 0.1677], ["Si", 0.8333, 0.0, 0.1677], ["Si", 0.6667, 0.1667, 0.1677], ["Si", 0.8333, 0.5, 0.1677], ["Si", 0.0, 0.8333, 0.1677], ["Si", 0.0, 0.3333, 0.1677], ["C", 1.0, 0.5, 0.1816], ["C", 0.1667, 0.8333, 0.1816], ["C", 0.0, 0.0, 0.1816], ["C", 0.1667, 0.3333, 0.1816], ["C", 0.3333, 0.6667, 0.1816], ["C", 0.3333, 0.1667, 0.1816], ["C", 0.5, 0.5, 0.1816], ["C", 0.6667, 0.8333, 0.1816], ["C", 0.5, 1.0, 0.1816], ["C", 0.6667, 0.3333, 0.1816], ["C", 0.8333, 0.6667, 0.1816], ["C", 0.8333, 0.1667, 0.1816], ["Si", 1.0, 0.5, 0.2236], ["Si", 0.1667, 0.8333, 0.2236], ["Si", 0.0, 0.0, 0.2236], ["Si", 0.1667, 0.3333, 0.2236], ["Si", 0.3333, 0.6667, 0.2236], ["Si", 0.3333, 0.1667, 0.2236], ["Si", 0.5, 0.5, 0.2236], ["Si", 0.6667, 0.8333, 0.2236], ["Si", 0.5, 1.0, 0.2236], ["Si", 0.6667, 0.3333, 0.2236], ["Si", 0.8333, 0.6667, 0.2236], ["Si", 0.8333, 0.1667, 0.2236], ["C", 0.1667, 0.6667, 0.2376], ["C", 0.3333, 0.0, 0.2376], ["C", 0.1667, 0.1667, 0.2376], ["C", 0.3333, 0.5, 0.2376], ["C", 0.5, 0.8333, 0.2376], ["C", 0.5, 0.3333, 0.2376], ["C", 0.6667, 0.6667, 0.2376], ["C", 0.8333, 0.0, 0.2376], ["C", 0.6667, 0.1667, 0.2376], ["C", 0.8333, 0.5, 0.2376], ["C", 0.0, 0.8333, 0.2376], ["C", 0.0, 0.3333, 0.2376], ["H", 0.1667, 0.6667, 0.2614], ["H", 0.3333, 0.0, 0.2614], ["H", 0.1667, 0.1667, 0.2614], ["H", 0.3333, 0.5, 0.2614], ["H", 0.5, 0.8333, 0.2614], ["H", 0.5, 0.3333, 0.2614], ["H", 0.6667, 0.6667, 0.2614], ["H", 0.8333, 0.0, 0.2614], ["H", 0.6667, 0.1667, 0.2614], ["H", 0.8333, 0.5, 0.2614], ["H", 0.0, 0.8333, 0.2614], ["H", 0.0, 0.3333, 0.2614], ["N", 0.81, 0.6907, 0.6482], ["O", 0.1199, 0.9069, 0.7459], ["O", 0.2746, 0.8146, 0.8692], ["N", 0.9962, 0.3015, 0.8059], ["O", 0.8083, 0.1515, 0.965], ["O", 0.2221, 0.2576, 0.8219], ["Si", 0.8623, 0.2243, 0.7163], ["N", 0.9427, 0.7672, 0.792], ["N", 0.864, 0.5301, 0.9135], ["N", 0.0274, 0.8174, 0.8888], ["Si", 0.5599, 0.7287, 0.827], ["N", 0.4449, 0.6926, 0.9003], ["Si", 0.8706, 0.6646, 0.8887], ["O", 0.1825, 0.3124, 0.751], ["N", 0.3056, 0.5403, 0.7242], ["Si", 0.4045, 0.0754, 0.6698], ["Si", 0.6491, 0.5841, 0.6697], ["O", 0.6403, 0.8562, 0.6443], ["Si", 0.999, 0.5061, 0.926], ["Si", 0.3448, 0.758, 0.7885], ["Si", 0.5035, 0.4548, 0.8015], ["O", 0.0011, 0.564, 0.8103], ["O", 0.6716, 0.786, 0.794], ["N", 0.4911, 0.4811, 0.6488], ["O", 0.7708, 0.7357, 0.7433], ["O", 0.9887, 0.5279, 0.6441], ["N", 0.1687, 0.2967, 0.6473], ["N", 0.0259, 0.7536, 0.6898], ["O", 0.6444, 0.7031, 0.6915], ["Si", 0.6488, 0.9152, 0.7763], ["O", 0.0759, 0.2365, 0.8668], ["O", 0.1795, 0.8249, 0.9635], ["O", 0.6889, 0.3319, 0.6452], ["N", 0.5665, 0.385, 0.9186], ["O", 0.1333, 0.3255, 0.9663], ["O", 0.7167, 0.0575, 0.7967], ["Si", 0.6696, 0.6719, 0.9457], ["Si", 0.2024, 0.3557, 0.7155], ["Si", 0.2925, 0.4816, 0.7607], ["O", 0.7884, 0.0653, 0.6992], ["O", 0.3561, 0.2103, 0.9637], ["O", 0.9274, 0.9359, 0.6931], ["Si", 0.112, 0.3048, 0.8344], ["O", 0.5246, 0.0251, 0.9661], ["Si", 0.6695, 0.1606, 0.9519], ["N", 0.2684, 0.3266, 0.9232], ["O", 0.8485, 0.2446, 0.752], ["O", 0.3765, 0.8893, 0.9216], ["Si", 0.6615, 0.1296, 0.8819], ["Si", 0.4041, 0.8323, 0.8902], ["O", 0.8123, 0.3288, 0.6994], ["Si", 0.8307, 0.2287, 0.7887], ["Ti", 0.7558, 0.8598, 0.7154], ["Si", 0.0841, 0.6672, 0.6652], ["O", 0.6805, 0.814, 0.9627], ["O", 0.2829, 0.9827, 0.6947], ["Si", 0.7188, 0.4532, 0.938], ["Si", 0.299, 0.1581, 0.8245], ["O", 0.2407, 0.7647, 0.7284], ["N", 0.0327, 0.2764, 0.7021], ["Si", 0.1652, 0.8555, 0.7161], ["Si", 0.4232, 0.3426, 0.9382], ["O", 0.0991, 0.8146, 0.8331], ["Si", 0.9475, 0.8321, 0.6684], ["Si", 0.6111, 0.7288, 0.8867], ["Si", 0.0983, 0.4902, 0.8084], ["Ti", 0.6791, 0.3699, 0.8331], ["Si", 0.6837, 0.332, 0.6815], ["N", 0.2362, 0.574, 0.7826], ["O", 0.4446, 0.7826, 0.8185], ["O", 0.1785, 0.4809, 0.8387], ["O", 0.0102, 0.9783, 0.6445], ["N", 0.6701, 0.7995, 0.8546], ["O", 0.1808, 0.6155, 0.6825], ["O", 0.1595, 0.8075, 0.6422], ["N", 0.7691, 0.6079, 0.9623], ["O", 0.2434, 0.8272, 0.7871], ["O", 0.8616, 0.1643, 0.6444], ["Si", 0.3302, 0.3187, 0.6609], ["O", 0.4335, 0.475, 0.7713], ["O", 0.8184, 0.1531, 0.8743], ["O", 0.4812, 0.8378, 0.7651], ["O", 0.1645, 0.6347, 0.9194], ["O", 0.2191, 0.0494, 0.7962], ["O", 0.6788, 0.5451, 0.7921], ["O", 0.6773, 0.4759, 0.6904], ["O", 0.9793, 0.1302, 0.9188], ["O", 0.7457, 0.9558, 0.7478], ["O", 0.9967, 0.4958, 0.9626], ["O", 0.3626, 0.6889, 0.642], ["Ti", 0.332, 0.5394, 0.9326], ["O", 0.3046, 0.3086, 0.6967], ["Si", 0.1122, 0.1977, 0.9422], ["Si", 0.1294, 0.8875, 0.7826], ["N", 0.3469, 0.1711, 0.6477], ["O", 0.7512, 0.3127, 0.8026], ["O", 0.0021, 0.3738, 0.909], ["O", 0.5358, 0.1889, 0.6908], ["N", 0.3271, 0.6689, 0.9622], ["Si", 0.1654, 0.8829, 0.8653], ["Si", 0.7764, 0.7087, 0.7781], ["Si", 0.9494, 0.6733, 0.8244], ["O", 0.4578, 0.8042, 0.6935], ["O", 0.0537, 0.0496, 0.9629], ["O", 0.5462, 0.9649, 0.8753], ["N", 0.6945, 0.3225, 0.9638], ["N", 0.8183, 0.5784, 0.851], ["N", 0.4849, 0.5242, 0.9581], ["Si", 0.9672, 0.2245, 0.8925], ["O", 0.4795, 0.5546, 0.8254], ["N", 0.4785, 0.2997, 0.818], ["Ti", 0.978, 0.1428, 0.67], ["O", 0.6394, 0.2433, 0.8621], ["Si", 0.4879, 0.8365, 0.6583], ["Si", 0.2632, 0.7655, 0.9433], ["Si", 0.3023, 0.6809, 0.7083], ["N", 0.7178, 0.6945, 0.9084], ["N", 0.4702, 0.9829, 0.6477], ["O", 0.267, 0.0597, 0.8547], ["O", 0.6648, 0.1596, 0.9168]]}, "definitions": "The barrier for holes is the channel's valence edge less the insulator's, and that for electrons is the insulator's conduction edge less the channel's. By our own rule, the glass's valence edge passes over one filled level for every 20 anions, which in oxides usually puts it 0.2 to 0.7 eV under the highest, and with nitrogen can put it further. Its conduction edge passes over up to as many empty levels that are spread over fewer than ten atoms.", "run_times": ["r²SCAN and HSE06 on the channel's crystal (8 atoms): 8 s on 16 vCPUs (Intel Xeon).", "melt, quench and vibrations of the glass with PET-MAD, 6 runs (115 atoms): 1,601 to 1,998 s each on 4 vCPUs (Intel Xeon).", "r²SCAN relaxation of the glass in the DFT code, 6 runs (115 atoms): 264 to 386 s each on 16 vCPUs (Intel Xeon).", "levels of the glass in the DFT code, once with HSE06 and twice with dielectric-dependent PBE0, 6 runs (115 atoms): 275 to 444 s each on 16 vCPUs (Intel Xeon).", "melt and quench of the insulator on the channel with PET-MAD, 10 runs (288 atoms): 692 to 4,522 s each on 16 vCPUs (AMD EPYC, Intel Xeon).", "r²SCAN relaxation of the stack in the DFT code, 10 runs (384 atoms): 198 to 765 s each on 16 vCPUs (Intel Xeon)."]}